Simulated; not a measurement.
{"formula": "CoIrPt", "space_group": "I4mm", "property": "electric field gradients and quadrupole couplings", "method": {"name": "r²SCAN", "program": "dft", "known_error": "These runs use the DFT code's usual PAW data, as the ground state did."}, "notes": ["The gradients are for atoms at rest. Vzz is the tensor's principal value of largest size. A coupling is the size of eQVzz/h, for the isotope's tabulated quadrupole moment Q (Stone, IAEA, INDC(NDS)-0833, 2021).", "Spin–orbit coupling is left out, which can move the gradients at and beside Ir and Pt. In our tests it moved some heavy elements' by next to nothing, and Bi's in Bi₂Se₃ by over half.", "We haven't compared a gradient at Pt with measurement, so the known error doesn't cover it.", "The gradients are those of the magnetic state, whose order, uneven filling of the orbitals or slight distortion can give a site a gradient or an asymmetry that the structure's symmetry forbids. Where it makes a site's atoms differ, the largest is given. An NQR line leaves out the hyperfine field of that order, which would split it.", "The remaining notes are on the crystal's structure and ground state.", "r²SCAN puts the magnetic metals Cr, Fe and Co too low in energy beside many of their compounds, so one that has been made can seem unstable, most of all where that element is among its competing phases.", "r²SCAN can give a metal moments that are too large, or that the real one lacks, and can choose the wrong order."], "caution": "Some of these results are doubtful; see the notes after them.", "values": {"sites": {"Co": {"Vzz_1e21_V_per_m2": -2.86, "asymmetry": 0.0, "isotope": "59Co", "quadrupole_coupling_size_MHz": 29.0, "highest_NQR_line_MHz": 6.22}, "Ir": {"Vzz_1e21_V_per_m2": 4.57, "asymmetry": 0.0, "Vzz_axis": "along c", "isotope": "191Ir", "quadrupole_coupling_size_MHz": 90.2, "highest_NQR_line_MHz": 45.1}, "Pt": {"Vzz_1e21_V_per_m2": 6.38, "asymmetry": 0.0}}}, "structure": {"cell": {"a": 2.699, "c": 11.178}, "sites": [["Co", "2a", 0, 0, 0], ["Ir", "2a", 0, 0, 0.3465], ["Pt", "2a", 0, 0, 0.665]], "relaxed_in": "r²SCAN", "starting_structure": "a calculated one from the Alexandria database"}, "ground_state": {"method": "r²SCAN", "program": "dft", "energy_above_hull_meV_per_atom": 103, "magnetic_order": "antiferromagnetic"}, "notes_on_the_results": {"notes": ["By Löwdin's projections in the DFT code, Ir's d orbitals hold 7.99 electrons, and dxy + dx²−y² − (dxz + dyz)/2 − dz² is −0.06, with z along the axis of Vzz. These counts move charge from anions to cations, so they compare only between sites with like neighbours, and to about 0.03 electron. A positive imbalance makes Vzz more positive, but uneven p orbitals, which aren't counted, often outweigh it.", "The gradient at Pt is what is left of large parts that cancel.", "The gradient at Ir is less sure than the known error says.", "At Co and Pt, a coarser mesh of k-points may change the gradient by up to a quarter, or by 0.04 × 10²¹ V/m² where it is small."]}, "run_times": {"this_property": ["r²SCAN single point with electric field gradients (6 atoms, 4,500 k-points, spin-polarised): 5.7 min on 4 vCPUs (Intel Xeon).", "r²SCAN single point with electric field gradients on a coarser k-mesh as a check (6 atoms, 2,312 k-points, spin-polarised): 89 s on 4 vCPUs (Intel Xeon).", "r²SCAN single point (6 atoms, 2,700 k-points, spin-polarised): 42 s on 16 vCPUs (AMD EPYC).", "Together these used 40 vCPU-minutes."]}}